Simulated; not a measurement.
{"formula": "Tl4CdV5O15Cl", "space_group": "P4", "property": "spin–orbit splittings at the band edges", "method": {"name": "r²SCAN with spin–orbit coupling", "program": "dft", "known_error": "In our tests on 11 semiconductors with no atom heavier than tellurium, r²SCAN's split-off energies were typically 5% under the measured ones (in Carrier and Wei, arXiv:cond-mat/0403409), while its gaps are usually too narrow, and its spin splittings have had only one test against measurement (Sakano et al., arXiv:1205.3005)."}, "notes": ["The bands, and so the gap, were made self-consistent with spin–orbit coupling, with no atom moved.", "Coordinates of k are in the reciprocal axes of the conventional cell.", "The remaining notes are on the crystal's structure and ground state.", "In our tests on thirteen oxides of pentavalent V, the gap in r²SCAN was from 13% narrower than the measured one to 30% wider, and more often wider."], "structure": {"cell": {"a": 9.127, "c": 5.489}, "sites": [["Tl", "4d", 0.163, 0.3167, 0], ["Cd", "1a", 0, 0, 0.5828], ["V", "1b", 0.5, 0.5, 0.541], ["V", "4d", 0.1431, 0.6199, 0.5216], ["O", "1b", 0.5, 0.5, 0.2533], ["O", "2c", 0, 0.5, 0.6265], ["O", "4d", 0.1168, 0.7874, 0.6409], ["O", "4d", 0.1425, 0.6278, 0.224], ["O", "4d", 0.3092, 0.5516, 0.6317], ["Cl", "1a", 0, 0, 0.1105]], "relaxed_in": "r²SCAN", "starting_structure": "a measured one from the Crystallography Open Database"}, "values": {"r²SCAN_gap_without_the_coupling_eV": 2.0, "r²SCAN_gap_with_the_coupling_eV": 2.0, "valence_top_at": "near k = (0.17, 0, 0)", "conduction_bottom_at": "Z", "valence_spin_splitting_meV": 3, "conduction_spin_splitting_meV": 0, "conduction_spin_splitting_coefficient_α_eV_Å": "under 0.05"}, "ground_state": {"method": "r²SCAN", "program": "dft", "energy_above_hull_meV_per_atom": 0, "magnetic_order": "none"}, "notes_on_the_results": {"notes": ["Without the coupling, neither edge is a threefold level that lies clear of the other bands, so no split-off energy is given.", "Spins at the valence edge: the band's two branches lie 3.4 meV apart. The edge lies 0.115 Å⁻¹ from Γ, where time reversal makes them meet, and 7.4 meV higher than the band there. That is more than the splitting, so the edge has been moved by something else, and no linear coefficient describes it.", "Spins at the conduction edge: the band's two branches lie within 1 meV of each other. Near Z they have no splitting that is linear in k, or one with a coefficient under 0.05 eV Å."]}, "run_times": {"this_property": ["r²SCAN+SOC single point with band energies (26 atoms, 24 k-points, with a search for the band edges over many further k-points): 2.2 min on 16 vCPUs (AMD EPYC)."]}}